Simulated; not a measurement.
{"formula": "Cs3NbH8", "space_group": "Cm", "property": "spin–orbit splittings at the band edges", "method": {"name": "r²SCAN with spin–orbit coupling", "program": "dft", "known_error": "In our tests on 11 semiconductors with no atom heavier than tellurium, r²SCAN's split-off energies were typically 5% under the measured ones (in Carrier and Wei, arXiv:cond-mat/0403409), while its gaps are usually too narrow, and its spin splittings have had only one test against measurement (Sakano et al., arXiv:1205.3005)."}, "notes": ["The bands, and so the gap, were made self-consistent with spin–orbit coupling, with no atom moved.", "Coordinates of k are in the reciprocal axes of the conventional cell.", "The remaining notes are on the crystal's structure and ground state.", "The gap in r²SCAN is typically 20 to 30% too narrow, by our tests."], "values": {"r²SCAN_gap_without_the_coupling_eV": 2.8, "r²SCAN_gap_with_the_coupling_eV": 2.79, "valence_top_at": "near k = (0.74, 0, −0.38)", "conduction_bottom_at": "zone-boundary point k = (1, 0, −0.5)", "valence_spin_splitting_meV": 8, "conduction_spin_splitting_meV": 0, "conduction_spin_splitting_coefficient_α_eV_Å": 0.06}, "structure": {"cell": {"a": 8.986, "b": 9.869, "c": 6.617, "beta": 131.13}, "sites": [["Cs", "2a", 0, 0, 0], ["Cs", "4b", -0.0032, 0.2508, 0.4949], ["Nb", "2a", 0.4993, 0, 0.9987], ["H", "2a", 0.2322, 0, 0.7935], ["H", "2a", 0.3774, 0, 0.632], ["H", "2a", 0.4228, 0, 0.1973], ["H", "2a", 0.7325, 0, 0.3721], ["H", "4b", 0.1698, 0.3983, -0.0006], ["H", "4b", 0.4209, 0.1841, 0.9396]], "relaxed_in": "r²SCAN", "starting_structure": "a guess, made by putting other elements into another crystal's structure, and relaxing or resizing it with learned potentials"}, "ground_state": {"method": "r²SCAN", "program": "dft", "energy_above_hull_meV_per_atom": 0, "magnetic_order": "none"}, "notes_on_the_results": {"notes": ["Without the coupling, neither edge is a threefold level that lies clear of the other bands, so no split-off energy is given.", "Spins at the valence edge: the band's two branches lie 7.8 meV apart. The edge lies 0.184 Å⁻¹ from the zone-boundary point k = (1, 0, −0.5), where time reversal makes them meet, and 4.2 meV higher than the band there. Near that point they part by 2αk, with α of 0.11 eV Å along [0 1 0], under 0.05 roughly along [0 0 1], and next to nothing at right angles to both. But the edge lies in a direction in which they part far less, so it has been moved by something else, and no linear coefficient describes it.", "Spins at the conduction edge: the band's two branches lie within 1 meV of each other. Near the zone-boundary point k = (1, 0, −0.5) they part by 2αk, with a linear coefficient α of 0.06 eV Å along [3 0 −1], under 0.05 along [0 1 0], and next to nothing at right angles to both. The spins mix Rashba's pattern with Dresselhaus's. Their component along any one axis makes up at most 88% of their squared length, with each direction of k weighted by its splitting squared. Rashba's pattern makes up 83% of the spins' squared length, with the same weights."]}, "run_times": {"this_property": ["r²SCAN+SOC single point with band energies (12 atoms, 48 k-points, with a search for the band edges over many further k-points): 13 s on 16 vCPUs (AMD EPYC)."]}}